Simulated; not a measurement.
{"formula": "Au2SbP2", "space_group": "C2/m", "property": "optical response and colour of a metal", "method": {"name": "r²SCAN", "program": "dft", "known_error": "In our tests on 21 metals, its reflectance near 633 nm missed the measured one by 4 percentage points in the median, but by 19 to 28 in copper, TiN and AuAl₂, and in an earlier test by 38 in VN."}, "notes": ["The spectrum is that of independent particles, without local fields or spin–orbit coupling. The free electrons' damping isn't calculated, but taken as 0.1 eV. The transitions between bands are smeared by 0.1 eV, and their lifetimes, which would smooth peaks and dips, are left out.", "A reflectance is a flat surface's at normal incidence, and the colour is that of its mirror reflection in daylight. They and ε are means over polarisations. The film is free-standing and has that mean ε, and the sunlight is AM1.5G. The sphere is far smaller than the wavelength, and a value for a range is a mean over photon energy.", "r²SCAN puts the filled d bands of Au too high, so any transitions from them begin too low, in a true metal by some tenths of an eV."], "caution": "Some of these results are doubtful; see the notes after them.", "structure": {"cell": {"a": 6.075, "b": 15.285, "c": 4.988, "beta": 111.64}, "sites": [["Au", "4e", 0.25, 0.25, 0], ["Au", "4h", 0, 0.1316, 0.5], ["Sb", "4i", 0.2618, 0, 0.9967], ["P", "8j", 0.1803, 0.3657, 0.6657]], "relaxed_in": "r²SCAN", "starting_structure": "a calculated one, made by putting other elements into a structure from the Materials Project or the Crystallography Open Database and relaxing it with the learned potential PET-OMat"}, "values": {"unscreened_plasma_energy_of_free_electrons_eV": null, "polarisation_of_plasmon_and_onset": "none, as they are those of the mean ε", "lowest_plasmon_eV": null, "interband_onset_eV": 0.32, "reflectance_percent": {"450 nm": 47, "550 nm": 48, "633 nm": 53, "650 nm": 54}, "permittivity_at_633_nm": {"ε1": 8.1, "ε2": 24}, "interband_ε2": {"0.5 eV": 10, "0.75 eV": 16, "1 eV": 27, "1.25 eV": 21, "1.5 eV": 25, "2 eV": 23, "3 eV": 16, "5 eV": 9.1}, "colour_CIELAB": {"L*": 76, "a*": 3, "b*": 2, "C*": 3}, "sunlight_absorbed_by_an_opaque_piece_percent": 49, "daylight_through_a_10_nm_film_percent": 23, "width_of_hyperbolic_range_eV": 0.0, "absorption_of_a_small_sphere_in_water_um2_per_um3": {"400 to 700 nm": 12, "700 to 1350 nm": 3.0}, "mean_interband_ε2_from_800_to_2500_nm": 21}, "ground_state": {"method": "r²SCAN", "program": "dft", "energy_above_hull_meV_per_atom": 0, "magnetic_order": "none"}, "notes_on_the_results": {"notes": ["In this method it is a semimetal, whose few free carriers depend on how the Fermi level is smeared. Their plasma energy comes out about 0.8 eV (1.2 at 43° from a, 0.6 at 21° from c and 0.5 along b), which is too rough to count as a value, and the plasmon gets none either.", "Up to 8 eV, the mean ε₂ of the transitions between bands has local peaks of 27 at 1.0 eV and 25 at 1.8 eV. It first reaches 1 at 0.32 eV.", "At 633 nm, depending on the polarisation, the reflectance runs from 52 to 54%, a contrast of 2 points.", "The absorption of a small sphere of it in water has no strong, clear peak between 0.5 and 5 eV, but rises to 59 μm² per μm³ by 5 eV. The sphere's plasmon needs ε₁ near −3.5 and a small ε₂.", "From 3.80 eV to 4.34 eV, ε₁ is negative for one polarisation and positive for another, and that is the widest of several such stretches. But to count as hyperbolic it has to be larger in size than ε₂ in both, and no such range is 0.05 eV wide. Within that stretch it comes nearest at 3.97 eV, where ε is −2.0 + 16i along b and 1.9 + 15i nearly perpendicular to the bc plane.", "The remaining notes are on the crystal's structure and ground state.", "The ground state's bands, in r²SCAN, touch or overlap only slightly, and that functional can close a real gap."]}, "run_times": {"this_property": ["r²SCAN single point with independent-particle optics (10 atoms, 280 k-points, 62 empty bands): 19 min on 16 vCPUs (AMD EPYC)."]}}